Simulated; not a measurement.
{"formula": "CdTaO3F", "space_group": "P2_1/m", "property": "band gap", "method": {"name": "HSE06, without phonons or spin–orbit coupling, but for the values that name the coupling", "program": "dft"}, "notes": ["HSE06's band edges were sought on its k-mesh, at points where the ground state's bands lie at or near their edges, and where its own levels pointed to a narrower gap. So a place that symmetry doesn't fix is usually taken from those bands, and is only rough.", "The change that spin–orbit coupling makes to the gap is from HSE06 made self-consistent with it.", "Coordinates of k are in the reciprocal axes of the conventional cell."], "values": {"band_gap_eV": 5.47, "gap_type": "indirect", "valence_top_at": "near k = (0.4, 0, 0.19)", "conduction_bottom_at": "Γ", "least_direct_gap_eV": 5.55, "least_direct_gap_at": "Γ", "band_gap_with_spin_orbit_eV": 5.46, "least_direct_gap_with_spin_orbit_eV": 5.54}, "structure": {"cell": {"a": 6.642, "b": 3.766, "c": 7.044, "beta": 110.05}, "sites": [["Cd", "2e", 0.1266, 0.25, 0.2092], ["Ta", "2e", 0.3468, 0.25, 0.7946], ["O", "2e", 0.1063, 0.25, 0.8841], ["O", "2e", 0.2121, 0.25, 0.5288], ["O", "2e", 0.5765, 0.25, 0.1323], ["F", "2e", 0.6474, 0.25, 0.7617]], "relaxed_in": "r²SCAN", "starting_structure": "a calculated one from the Open Quantum Materials Database"}, "ground_state": {"method": "r²SCAN", "program": "dft", "energy_above_hull_meV_per_atom": 24, "band_gap_eV": 4.35, "band_gap_with_spin_orbit_eV": 4.34, "magnetic_order": "none"}, "notes_on_the_results": {"notes": ["The remaining notes are on the crystal's structure and ground state.", "The crystal's relaxation began in space group P-1 with 12 atoms in the primitive cell, and ended within 0.03 Å of the higher symmetry of space group P2_1/m."], "on_the_method": {"known_error": "In our tests on 35 oxides of early transition metals to which it gave over 4 eV, HSE06's gap was always wider than the measured one, mostly an edge of absorption, by 1.0 eV on average."}}, "run_times": {"this_property": ["HSE06 single point with band energies, 2 runs (12 atoms): 15 s (30 k-points, bands at 1 k-point) and 17 s (45 k-points, bands at 10 k-points) on 16 vCPUs (Intel Xeon).", "HSE06+SOC single point with band energies (12 atoms, 30 k-points, bands at 1 k-point): 91 s on 16 vCPUs (Intel Xeon).", "Together these used 33 vCPU-minutes."]}}